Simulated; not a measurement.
{"formula": "GeSi", "crystal": "ordered SiGe", "space_group": "F-43m", "property": "how much a point defect lowers the lattice thermal conductivity", "of": {"defect": "Ir on Si's site", "site": "4c (0.25, 0.25, 0.25)", "charge": 1, "unpaired_electrons": 0, "guest's_distance_from_that_site_in_r²SCAN_Å": 0.0, "masses_amu": {"Ir": 192.2, "Si": 28.1}, "1e20_per_cm3_as_percent_of_the_atoms": 0.21}, "series": ["Defects on Si's site in ordered SiGe, at a charge of +1, as scatterers of heat", "Ir on Si's site in ordered SiGe, at each charge, as a scatterer of heat", "Ir on Si's site in different crystals, at a charge of +1, as a scatterer of heat"], "method": {"programs": "VASP 6.6.1 for the forces, phono3py 4.13 for three-phonon scattering and the Boltzmann equation, FourPhonon 1.3 for four-phonon scattering, and our own scripts for the sum over the three lowest branches, isotope scattering (by Tamura's formula), relaxations, force constants and T-matrix", "steps": ["The defect's spin and starting structure were taken from a separate search of ours in VASP, among several structures. By that search's energies in r²SCAN, set against HSE06's band edges, this is its stable charge for Fermi levels from 0 to 0.46 eV above the valence-band top, in a gap of 1.09 eV.", "It was relaxed in r²SCAN in supercells of 64 and 216 sites, and from r²SCAN's structure in HSE06 and in PBEsol in 64, each at that method's own lattice constants, in a uniform background charge. Since one k-point can distort a defect in the small supercell, r²SCAN relaxed it there with 4 symmetric ones, and the force that one alone then leaves was taken out of the other two methods' relaxations. Its distances and stretching constants are given for the large supercell in r²SCAN, and for the small one in the other two.", "In each of those, force constants were calculated for the guest and its first neighbours, and for any far-moved or spin-bearing atoms and their neighbours, by moves of ±0.02 Å, with symmetry used for equivalent atoms. In r²SCAN's small supercell that was done for the nearest 17 atoms, out to about the second neighbours, and every method takes the outer ones' part from there. HSE06 and PBEsol take the change from the small supercell to the large one from r²SCAN. Further out, to about 11 Å, the change in the force constants comes from the defect's strain and the pure crystal's third-order constants.", "Each phonon's rate of scattering is the T-matrix's, which holds to all orders for one defect in an endless crystal (after Mingo and others, 2010). It's averaged over the defect's orientations, multiplied by the concentration, and added to the phonon's other rates. A rate that is given for a frequency is a weighted mean over the phonons within about 12% of it, each scaled to it as the fourth power (or within about 20% and as the square, for the pure crystal's). So near a sharp resonance it can be far from the rate at that very frequency. Mass and bonds interfere, so their separate parts don't add up to the whole. A resonance here is a frequency at which one scattering channel's phase shift rises through an odd multiple of π/2, where that channel scatters as strongly as it can. It may be sharp or very broad, and is counted only if the shift goes on by at least 0.1π before it falls back. The shifts are found with the crystal's spectrum smoothed over about 0.2% of its highest frequency, so a resonance that needs a sharper feature of that spectrum, such as a flat band's edge, isn't counted. In 200 tests on coarser grids of frequencies and wavevectors, 96% gave the same result within 3%. In the others the lowest resonance moved by up to 60%, or was found on only one grid.", "The pure crystal was relaxed in each method, at 0 K and with no thermal expansion. HSE06's was relaxed in r²SCAN with the hybrid's change in the forces and stress added, as found in a supercell of 64 atoms.", "Its harmonic force constants come from moving each atom by ±0.02 Å, in r²SCAN in a supercell of 216 atoms. HSE06's and PBEsol's are those, plus the method's own difference from r²SCAN in 64 atoms. Each supercell has one k-point, away from Γ, and a cutoff of 420 eV. The host's Ge has its d shell in the PAW core. The dipoles' long-range part has VASP's Born charges in PBEsol, and the electronic permittivity in r²SCAN from our DFT code.", "Its third- and fourth-order constants were fitted to the forces in small, randomly shaken supercells, in r²SCAN and in PBEsol. HSE06 has no fit of its own. It takes r²SCAN's, with the third order multiplied by 1.01, the ratio of the two methods' cubic forces in one shaken supercell.", "The conductivity is the lattice's alone, with three-phonon, four-phonon and natural isotope scattering, and is a mean over directions unless one is named. Relaxation times were summed over a mesh of 29,791 wavevectors, except in the three lowest branches, which our own script summed over 6,000 distinct ones that crowd towards Γ. There the three- and four-phonon rates are interpolated, with the three-phonon ones near Γ calculated on meshes two and four times as fine. For longer waves than were calculated, both are taken to fall as the square of the frequency. What the full solution of the Boltzmann equation adds to the relaxation times' result was taken from a mesh of 9,261 wavevectors, and the tunnelling between branches was added."], "known_error": "This method missed our pass mark against measurements at 300 K. For 11 impurities that give few free carriers, r²SCAN's added thermal resistivity is typically off by a factor of 1.6, either way, where the mark was 1.5. The worst three are off by 2.5 to 3, and the conductivity itself typically by 22%. Of 21 pairs of their samples that differ clearly, 15 are in the right order. A twelfth impurity gave no result. It's much worse for dopants that give free carriers. For five in Si, 3C-SiC and GaN, the measured added resistivity is typically four times r²SCAN's, and can be far more, probably because the carriers' own scattering is left out. So these values aren't those of a crystal with that many free carriers. The change in the force constants is cut off beyond the nearest atoms, in every method alike. Against r²SCAN's own forces for a frozen sound wave, on ten dopants, that put the bonds' part of the scattering off by about 10% in the middle of the acoustic band, and by a typical factor of 1.5 (2.7 at worst) at the lowest frequencies tested, either way. Against published calculations of 12 defects, r²SCAN's added resistivity is within 40% for nine. For three shallow dopants it's about two to four times smaller than theirs, which we haven't explained."}, "results": {"r²SCAN": {"mean_conductivity_at_300_K_without_free_carriers_W_per_m_K": {"pure": 128, "1e17 per cm³": 126, "1e18 per cm³": 115, "1e19 per cm³": 83.8, "1e20 per cm³": 41.0, "1e21 per cm³": 14.7}, "defects_per_cm3_that_lower_it_by": {"a tenth": 1e+18, "half": 2.9e+19}, "with_1e20_defects_per_cm3": {"fall_at_300_K_percent": 68, "added_thermal_resistivity_at_300_K_m_K_per_kW": 17, "conductivity_at_300_K_with_part_of_the_scattering_W_per_m_K": {"the change of mass alone": 43.9, "the change of the bonds alone": 93.8}, "other_conductivities_W_per_m_K": {"at 200 K": {"pure": 194, "with_defects": 56.0}, "at 400 K": {"pure": 95.0, "with_defects": 33.8}, "at 600 K": {"pure": 61.1, "with_defects": 25.7}, "with boundaries that limit free paths to 20 nm, at 300 K": {"pure": 10.5, "with_defects": 7.81}, "with boundaries that limit free paths to 100 nm, at 300 K": {"pure": 29.5, "with_defects": 15.4}, "with boundaries that limit free paths to 1000 nm, at 300 K": {"pure": 73.1, "with_defects": 24.2}}, "below_which_half_of_the_heat_is_carried_by_relaxation_times_at_300_K": {"frequency_THz": {"pure": 2.1}, "free_path_nm": {"pure": 780}}, "mean_scattering_rates_of_phonons_at_300_K_per_ns": {"0.5 THz": {"by_the_defects": 0.061, "by_their_mass_alone": 0.053, "by_their_bonds_alone": 0.0069, "in_the_pure_crystal": 0.74}, "1 THz": {"by_the_defects": 1.3, "by_their_mass_alone": 1.2, "by_their_bonds_alone": 0.1, "in_the_pure_crystal": 1.9}, "1.5 THz": {"by_the_defects": 16, "by_their_mass_alone": 13, "by_their_bonds_alone": 0.49, "in_the_pure_crystal": 2.6}, "2 THz": {"by_the_defects": 240, "by_their_mass_alone": 170, "by_their_bonds_alone": 1.5, "in_the_pure_crystal": 4.0}, "3 THz": {"by_the_defects": 60, "by_their_mass_alone": 56, "by_their_bonds_alone": 21, "in_the_pure_crystal": 22}, "4 THz": {"by_the_defects": 58, "by_their_mass_alone": 38, "by_their_bonds_alone": 39, "in_the_pure_crystal": 33}}}, "lowest_resonance": {"frequency_THz": 2.1}, "the_guest's_neighbours": [{"to": "4 Ge", "distance_Å": 2.39, "stretching_constant_eV_per_Å2": 9.7}], "Si's_neighbours_in_the_pure_crystal": [{"to": "4 Ge", "distance_Å": 2.4, "stretching_constant_eV_per_Å2": 7.3}], "principal_stiffnesses_against_moving_that_atom_alone_eV_per_Å2": {"Ir": [17.1, 17.1, 17.1], "Si in the pure crystal": [13.1, 13.1, 13.1]}}, "HSE06": {"mean_conductivity_at_300_K_without_free_carriers_W_per_m_K": {"pure": 133, "1e17 per cm³": 131, "1e18 per cm³": 120, "1e19 per cm³": 88.3, "1e20 per cm³": 43.7, "1e21 per cm³": 15.8}, "defects_per_cm3_that_lower_it_by": {"a tenth": 9.9e+17, "half": 3.1e+19}, "with_1e20_defects_per_cm3": {"fall_at_300_K_percent": 67, "added_thermal_resistivity_at_300_K_m_K_per_kW": 15, "conductivity_at_300_K_with_part_of_the_scattering_W_per_m_K": {"the change of mass alone": 46.7, "the change of the bonds alone": 97.5}, "other_conductivities_W_per_m_K": {"at 200 K": {"pure": 203, "with_defects": 60.0}, "at 400 K": {"pure": 99.5, "with_defects": 36.0}, "at 600 K": {"pure": 64.4, "with_defects": 27.4}, "with boundaries that limit free paths to 20 nm, at 300 K": {"pure": 10.7, "with_defects": 8.04}, "with boundaries that limit free paths to 100 nm, at 300 K": {"pure": 30.5, "with_defects": 16.0}, "with boundaries that limit free paths to 1000 nm, at 300 K": {"pure": 75.5, "with_defects": 25.2}}, "below_which_half_of_the_heat_is_carried_by_relaxation_times_at_300_K": {"frequency_THz": {"pure": 2.2}, "free_path_nm": {"pure": 810}}, "mean_scattering_rates_of_phonons_at_300_K_per_ns": {"0.5 THz": {"by_the_defects": 0.058, "by_their_mass_alone": 0.052, "by_their_bonds_alone": 0.0058, "in_the_pure_crystal": 0.68}, "1 THz": {"by_the_defects": 1.3, "by_their_mass_alone": 1.1, "by_their_bonds_alone": 0.087, "in_the_pure_crystal": 1.9}, "1.5 THz": {"by_the_defects": 16, "by_their_mass_alone": 12, "by_their_bonds_alone": 0.41, "in_the_pure_crystal": 2.6}, "2 THz": {"by_the_defects": 270, "by_their_mass_alone": 170, "by_their_bonds_alone": 1.3, "in_the_pure_crystal": 3.8}, "3 THz": {"by_the_defects": 58, "by_their_mass_alone": 56, "by_their_bonds_alone": 28, "in_the_pure_crystal": 22}, "4 THz": {"by_the_defects": 58, "by_their_mass_alone": 38, "by_their_bonds_alone": 40, "in_the_pure_crystal": 30}}}, "lowest_resonance": {"frequency_THz": 2.0}, "the_guest's_neighbours": [{"to": "4 Ge", "distance_Å": 2.4, "stretching_constant_eV_per_Å2": 9.4}], "Si's_neighbours_in_the_pure_crystal": [{"to": "4 Ge", "distance_Å": 2.4, "stretching_constant_eV_per_Å2": 7.7}], "principal_stiffnesses_against_moving_that_atom_alone_eV_per_Å2": {"Ir": [16.8, 16.8, 16.8], "Si in the pure crystal": [13.5, 13.5, 13.5]}}, "PBEsol": {"mean_conductivity_at_300_K_without_free_carriers_W_per_m_K": {"pure": 107, "1e17 per cm³": 106, "1e18 per cm³": 97.0, "1e19 per cm³": 72.7, "1e20 per cm³": 37.5, "1e21 per cm³": 13.8}, "defects_per_cm3_that_lower_it_by": {"a tenth": 1.1e+18, "half": 3.5e+19}, "with_1e20_defects_per_cm3": {"fall_at_300_K_percent": 65, "added_thermal_resistivity_at_300_K_m_K_per_kW": 17, "conductivity_at_300_K_with_part_of_the_scattering_W_per_m_K": {"the change of mass alone": 41.2, "the change of the bonds alone": 75.5}, "other_conductivities_W_per_m_K": {"at 200 K": {"pure": 168, "with_defects": 51.6}, "at 400 K": {"pure": 77.5, "with_defects": 30.4}, "at 600 K": {"pure": 48.1, "with_defects": 22.6}, "with boundaries that limit free paths to 20 nm, at 300 K": {"pure": 9.7, "with_defects": 7.19}, "with boundaries that limit free paths to 100 nm, at 300 K": {"pure": 26.1, "with_defects": 13.8}, "with boundaries that limit free paths to 1000 nm, at 300 K": {"pure": 61.0, "with_defects": 21.7}}, "below_which_half_of_the_heat_is_carried_by_relaxation_times_at_300_K": {"frequency_THz": {"pure": 1.9}, "free_path_nm": {"pure": 840}}, "mean_scattering_rates_of_phonons_at_300_K_per_ns": {"0.5 THz": {"by_the_defects": 0.082, "by_their_mass_alone": 0.067, "by_their_bonds_alone": 0.014, "in_the_pure_crystal": 0.9}, "1 THz": {"by_the_defects": 1.9, "by_their_mass_alone": 1.6, "by_their_bonds_alone": 0.22, "in_the_pure_crystal": 2.1}, "1.5 THz": {"by_the_defects": 33, "by_their_mass_alone": 24, "by_their_bonds_alone": 1.1, "in_the_pure_crystal": 2.7}, "2 THz": {"by_the_defects": 170, "by_their_mass_alone": 190, "by_their_bonds_alone": 4.2, "in_the_pure_crystal": 7.5}, "3 THz": {"by_the_defects": 52, "by_their_mass_alone": 33, "by_their_bonds_alone": 38, "in_the_pure_crystal": 34}, "4 THz": {"by_the_defects": 63, "by_their_mass_alone": 34, "by_their_bonds_alone": 53, "in_the_pure_crystal": 35}}}, "lowest_resonance": {"frequency_THz": 1.9}, "the_guest's_neighbours": [{"to": "4 Ge", "distance_Å": 2.39, "stretching_constant_eV_per_Å2": 9.7}], "Si's_neighbours_in_the_pure_crystal": [{"to": "4 Ge", "distance_Å": 2.41, "stretching_constant_eV_per_Å2": 7.2}], "principal_stiffnesses_against_moving_that_atom_alone_eV_per_Å2": {"Ir": [16.7, 16.7, 16.7], "Si in the pure crystal": [12.3, 12.3, 12.3]}}}, "agreement": "At 300 K, 1e20 of these defects per cm³ lower the mean conductivity by 68% in r²SCAN, 67% in HSE06 and 65% in PBEsol. So the methods agree closely on the added resistivity, whose largest value is 1.13 times the smallest. Beside that of the Si that it replaces, the guest's mean stiffness is 31% higher in r²SCAN, 25% higher in HSE06 and 36% higher in PBEsol. In every method the change of mass alone scatters more than that of the bonds. The lowest resonance is at 2.1 THz in r²SCAN, 2.0 THz in HSE06 and 1.9 THz in PBEsol.", "structure": {"host": {"cell_in_Å": {"r²SCAN": {"a": 5.553}, "HSE06": {"a": 5.546}, "PBEsol": {"a": 5.56}}, "sites_in_r²SCAN": [["Ge", "4a", 0.0, 0.0, 0.0], ["Si", "4c", 0.25, 0.25, 0.25]], "starting_structure": "a calculated one from the Materials Project"}, "the_guest's_place_in_r²SCAN_as_fractions_of_the_cell": [0.25, 0.25, 0.25], "nearby_atoms_in_r²SCAN_in_Å_from_the_guest_with_x_along_a_and_y_in_the_plane_of_a_and_b": [["Ir", 0.0, 0.0, 0.0], ["Ge", -1.38, -1.38, -1.38], ["Ge", 1.38, 1.38, -1.38], ["Ge", 1.38, -1.38, 1.38], ["Ge", -1.38, 1.38, 1.38], ["Si", 2.78, 2.78, 0.02], ["Si", -2.78, -2.78, 0.02], ["Si", -2.78, 0.02, -2.78], ["Si", -0.02, 2.78, -2.78], ["Si", 2.78, 0.02, 2.78], ["Si", -0.02, -2.78, 2.78], ["Si", 2.78, -2.78, -0.02], ["Si", 0.02, -2.78, -2.78], ["Si", 2.78, -0.02, -2.78], ["Si", -2.78, 2.78, -0.02], ["Si", -2.78, -0.02, 2.78], ["Si", 0.02, 2.78, 2.78]]}, "notes": {"on all the methods": ["These values are for this defect alone, spread at random, with no clusters or precipitates. The higher concentrations may be far more than the crystal can dissolve.", "A charged defect comes with free carriers or with other defects that balance its charge, and their own scattering is left out, as is any heat that carriers conduct. For a shallow dopant, the free carriers can scatter more than the dopant does.", "Spin–orbit coupling is left out.", "In r²SCAN, the added resistivity at 1e20 per cm³ changes by 1.5% without the finest mesh of wavevectors, by relaxation times, and by 1.9% if the second neighbours' own force constants come from the strain alone.", "In the small supercell, one k-point leaves a force of up to 0.18 eV/Å in r²SCAN on the structure that was relaxed with several. So the defect feels its periodic images strongly there, and the other methods' differences from r²SCAN are less sure.", "The real material's atoms are disordered, which scatters phonons strongly. This ordered model conducts much better, so a defect lowers its conductivity by a larger share.", "The pure crystal's own force constants and scattering rates were calculated once beforehand, in 105 core-hours, which the runs below leave out.", "VASP prints its BRMIX warning once in a charged cell's first, rough run, since that starts from neutral atoms' density. That one is harmless."], "on r²SCAN": ["Left free, it lost some of the symmetry of r²SCAN's structure in the small supercell, but gained only 4 meV by that. The single k-point lacks that symmetry too and is the likely cause, so it was relaxed again with the symmetry held, and that is the structure used."]}, "run_times": ["r²SCAN relaxation in VASP, 3 runs (64 to 216 atoms): 342 to 786 s each on 32 vCPUs (AMD EPYC, Intel Xeon).", "r²SCAN relaxation in VASP (64 atoms): 58 s on 16 vCPUs (AMD EPYC).", "r²SCAN force constants in VASP (64 atoms): 667 s on 16 vCPUs (Intel Xeon).", "the change in the force constants, and the supercell's stability, 4 runs: 1 to 2 s each on 4 vCPUs (AMD EPYC, Intel Xeon).", "r²SCAN force constants in VASP, 2 runs (216 atoms): 1,322 to 1,939 s each on 32 vCPUs (AMD EPYC, Intel Xeon).", "the change in the force constants, matched between the supercells, 3 runs: 1 to 2 s each on 4 vCPUs (Intel Xeon).", "the T-matrix, and the Boltzmann equation in phono3py, 3 runs: 247 to 392 s each on 16 vCPUs (AMD EPYC, Intel Xeon).", "the scattering's phase shifts, for any resonances, 3 runs: 79 to 110 s each on 16 vCPUs (AMD EPYC, Intel Xeon).", "HSE06 relaxation in VASP (64 atoms): 404 s on 16 vCPUs (AMD EPYC).", "HSE06 force constants in VASP (64 atoms): 1,556 s on 16 vCPUs (AMD EPYC).", "PBEsol relaxation in VASP (64 atoms): 52 s on 16 vCPUs (AMD EPYC).", "PBEsol force constants in VASP (64 atoms): 179 s on 16 vCPUs (AMD EPYC)."]}